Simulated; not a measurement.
{"formula": "IrSe2", "space_group": "C2/m", "property": "optical response and colour of a metal", "method": {"name": "r²SCAN", "program": "dft", "known_error": "In our tests on 21 metals, its reflectance near 633 nm missed the measured one by 4 percentage points in the median, but by 19 to 28 in copper, TiN and AuAl₂, and in an earlier test by 38 in VN."}, "notes": ["The spectrum is that of independent particles, without local fields or spin–orbit coupling. The free electrons' damping isn't calculated, but taken as 0.1 eV. The transitions between bands are smeared by 0.1 eV, and their lifetimes, which would smooth peaks and dips, are left out.", "A reflectance is a flat surface's at normal incidence, and the colour is that of its mirror reflection in daylight. They and ε are means over polarisations. The film is free-standing and has that mean ε, and the sunlight is AM1.5G. The sphere is far smaller than the wavelength, and a value for a range is a mean over photon energy.", "The lowest plasmon is taken as the first energy at which ε₁ rises through zero with an ε₂ under 2, or under 5 if that zero is sharp. The strongest peak of energy loss can lie far higher. Over 8 eV ε₁ often grazes zero, so the plasmon can be many eV wide, and another zero could have counted. Its energy hasn't been tested against measurement."], "structure": {"cell": {"a": 18.621, "b": 3.754, "c": 5.025, "beta": 89.98}, "sites": [["Ir", "2a", 0, 0, 0], ["Ir", "4i", 0.3406, 0, 0.4928], ["Se", "4i", 0.1219, 0, 0.7939], ["Se", "4i", 0.2189, 0, 0.2625], ["Se", "4i", 0.4571, 0, 0.7142]], "relaxed_in": "r²SCAN", "starting_structure": "a calculated one from the Alexandria database"}, "values": {"unscreened_plasma_energy_of_free_electrons_eV": 1.99, "least_unscreened_plasma_energy_over_polarisations_eV": 1.3, "polarisation_of_plasmon_and_onset": "in the direction in which the crystal conducts best", "lowest_plasmon_eV": 22.18, "interband_onset_eV": null, "reflectance_percent": {"450 nm": 49, "550 nm": 46, "633 nm": 42, "650 nm": 42}, "permittivity_at_633_nm": {"ε1": 15, "ε2": 12}, "interband_ε2": {"0.5 eV": 20, "0.75 eV": 16, "1 eV": 12, "1.25 eV": 14, "1.5 eV": 15, "2 eV": 12, "3 eV": 18, "5 eV": 9.7}, "colour_CIELAB": {"L*": 73, "a*": -2, "b*": -3, "C*": 4}, "sunlight_absorbed_by_an_opaque_piece_percent": 55, "daylight_through_a_10_nm_film_percent": 26, "width_of_hyperbolic_range_eV": 0.08, "absorption_of_a_small_sphere_in_water_um2_per_um3": {"400 to 700 nm": 8.2, "700 to 1350 nm": 3.3}, "mean_interband_ε2_from_800_to_2500_nm": 15}, "ground_state": {"method": "r²SCAN", "program": "dft", "energy_above_hull_meV_per_atom": 25, "magnetic_order": "none"}, "notes_on_the_results": {"notes": ["The free electrons' plasma energy is 1.99 eV (2.3 along b, 2.2 at 29° from c and 1.3 at 29° from a). The plasmon is given for light polarised in the direction in which the crystal conducts best. That polarisation's ε₁ first rises through zero at 0.50 eV, but with an ε₂ of 8.8 that is too damped to count as a plasmon. The lowest zero that is sharp, or has little loss, is the plasmon at 22.18 eV.", "Up to 8 eV, the mean ε₂ of the transitions between bands has local peaks of 22 at 0.6 eV, 14 at 1.5 eV, 19 at 3.1 eV and 7.1 at 7.3 eV. For light polarised in the direction in which the crystal conducts best, the ε₂ of the transitions between bands is already over 1 at 0.3 eV, the lowest energy that is looked at, so no onset is given. A clear window, in which it stays under 1 just above the plasmon, is looked for only where the plasmon lies under 5 eV.", "At 633 nm, depending on the polarisation, the reflectance runs from 38 to 45%, a contrast of 6 points by the unrounded values.", "The absorption of a small sphere of it in water has no strong, clear peak between 0.5 and 5 eV, but rises to 51 μm² per μm³ by 5 eV. The sphere's plasmon needs ε₁ near −3.5 and a small ε₂.", "From 0.3 eV, the lowest energy that is looked at, to 0.38 eV the crystal is hyperbolic: ε₁ is negative for one polarisation and positive for another, and in both larger in size than ε₂. The loss matters least at 0.30 eV, where ε is −32 + 19i along b and 39 + 22i along a. Its upper end is set by the negative ε₁, and just beyond it ε is −11 + 11i along b.", "The remaining notes are on the crystal's structure and ground state.", "The crystal lies 25 meV per atom above another structure of this formula, a measured one (COD 9009096) in space group Pnma."]}, "run_times": {"this_property": ["r²SCAN single point with independent-particle optics (9 atoms, 405 k-points, 140 bands, k·p interpolation between the k-points): 52 s on 16 vCPUs (Intel Xeon)."]}}